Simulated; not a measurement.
{"formula": "Pd12InBi3", "space_group": "P4/mmm", "property": "relaxed structure and formation energy", "method": {"name": "r²SCAN", "program": "dft", "known_error": "On alloys and other crystals with few anions or none in our tests, it missed measured formation enthalpies by 0.05 eV per atom and volumes by 1.5% on average. Its competing phases and elements may have used any of our builds. Put on one zero, their energies agreed within 0.13 meV per atom in nine of ten, but about one magnetic run in fifty ended in another state."}, "notes": ["A learned potential took the relaxation's first steps, and DFT finished it. No distortion of lower symmetry was looked for, except any that an order of spins or orbitals brings, so the crystal may be unstable against one.", "The hull is built from a list of measured and predicted phases of these elements, in the same method. Most of those were relaxed by a learned potential and then loosely by DFT, which in a few left the potential's cell as it was.", "In our tests the cohesive energies of 22 transition metals missed by 0.4 eV per atom on average, and a compound carries its elements' errors in proportion.", "Without spin–orbit coupling, which lowers free atoms of Tl, Pb, Bi and Po, the cohesive energy is too high.", "The states at the Fermi level are averaged over about 0.1 eV.", "A label such as Pd1 counts that element's sites, in the structure's order.", "The formation energy is relative to fcc Pd (ferromagnetic in r²SCAN, unlike the real metal; the moments lower that metal by about 10 meV per Pd atom), tetragonal In and rhombohedral Bi.", "Our list of phases has no other structure of this formula, so none was compared."], "values": {"formation_energy_eV_per_atom": -0.303, "energy_above_hull_meV_per_atom": 11, "cohesive_energy_eV_per_atom": 3.96, "band_gap_eV": 0.0, "states_at_fermi_level_per_eV_per_atom": 0.48, "unenhanced_sommerfeld_coefficient_mJ_per_K2_per_mol_of_atoms": 1.13, "density_g_per_cm3": 12.39, "volume_Å3_per_atom": 16.9, "magnetic_order": "none", "formation_energy_with_spin_orbit_eV_per_atom": -0.262, "band_gap_with_spin_orbit_eV": 0.0, "states_at_fermi_level_with_spin_orbit_per_eV_per_atom": 0.46, "dimensions_of_bonding": 3, "is_polar": false, "nearest_neighbours_Å": {"Pd–In": 2.83, "Pd–Pd": 2.83, "Pd–Bi": 2.86}, "neighbours": {"Pd1": "8 Pd at 2.83 Å and 4 In at 2.89 Å [cuboctahedron]", "Pd2 and Pd3": "4 Bi at 2.89 Å and 8 Pd at 2.86 to 2.93 Å [cuboctahedron]", "Pd4": "8 Pd (2 at 2.83, 4 at 2.89 and 2 at 2.93 Å), 2 In at 2.83 Å and 2 Bi at 2.86 Å [cuboctahedron]", "Pd5": "8 Pd (2 at 2.86 and 6 at 2.89 Å) and 4 Bi (2 at 2.89 and 2 at 2.94 Å) [cuboctahedron]", "In": "12 Pd (8 at 2.83 and 4 at 2.89 Å) [cuboctahedron]", "Bi1 and Bi2": "12 Pd at 2.86 to 2.94 Å [cuboctahedron]"}, "shortest_distances_of_other_pairs_Å": {"In–Bi": 3.95}, "lowest_mixture_of_other_formulas": [{"formula": "Pd3Bi", "space_group": "Pmma", "share_of_atoms": 0.5, "formation_energy_eV_per_atom": -0.239, "structure_is_from": "the Materials Project"}, {"formula": "Pd6InBi", "space_group": "P4/mmm", "share_of_atoms": 0.5, "formation_energy_eV_per_atom": -0.388, "structure_is_from": "Alexandria"}], "energy_above_that_mixture_meV_per_atom": 11}, "structure": {"cell": {"a": 4.082, "c": 16.232}, "sites": [["Pd", "1a", 0, 0, 0], ["Pd", "1b", 0, 0, 0.5], ["Pd", "2g", 0, 0, 0.2497], ["Pd", "4i", 0, 0.5, 0.1204], ["Pd", "4i", 0, 0.5, 0.3736], ["In", "1c", 0.5, 0.5, 0], ["Bi", "1d", 0.5, 0.5, 0.5], ["Bi", "2h", 0.5, 0.5, 0.2434]], "relaxed_in": "r²SCAN", "before_relaxation": {"source": "a calculated one from the Alexandria database", "space_group": "P4/mmm", "cell": {"a": 4.119, "c": 16.392}, "sites": [["Pd", "1a", 0, 0, 0], ["Pd", "1b", 0, 0, 0.5], ["Pd", "2g", 0, 0, 0.25], ["Pd", "4i", 0, 0.5, 0.1206], ["Pd", "4i", 0, 0.5, 0.3737], ["In", "1c", 0.5, 0.5, 0], ["Bi", "1d", 0.5, 0.5, 0.5], ["Bi", "2h", 0.5, 0.5, 0.2432]]}}, "notes_on_the_results": {"notes": ["The values with spin–orbit coupling rest on a further run, with no atom moved. All the others leave it out. In our tests on four compounds of Pb, formation energies lay 0.12 eV per atom below measured enthalpies on average without the coupling, and 0.03 below with it. The coupling's change in the states at the Fermi level is only rough, above all near a band's edge, since its tetrahedra aren't corrected for the bands' curvature.", "The relaxed crystal is itself among the listed phases, one from Alexandria.", "No lower state came from starting with parallel spins."]}, "run_times": {"relaxation_and_ground_state": ["The learned potential PET-MAD, first guess at the structure, which DFT may not use (16 atoms): 11 s on 4 vCPUs (Intel Xeon).", "r²SCAN single point, 4 runs (16 atoms): from 16 s (144 k-points, light settings) to 31 s (144 k-points, spin-polarised, light settings) on 4 vCPUs (AMD EPYC), summing to 92 s.", "r²SCAN single point (16 atoms, 768 k-points): 25 s on 16 vCPUs (AMD EPYC).", "r²SCAN relaxation (16 atoms, 243 k-points, 5 steps): 21 s on 16 vCPUs (Intel Xeon).", "r²SCAN single point with band energies (16 atoms, 196 k-points, bands at 103 k-points): 15 s on 16 vCPUs (AMD EPYC).", "r²SCAN single point with density of states (16 atoms, 98 k-points, 784-point k-mesh for the density of states): 18 s on 16 vCPUs (AMD EPYC).", "r²SCAN+SOC single point with density of states (16 atoms, 98 k-points, 784-point k-mesh for the density of states): 50 s on 16 vCPUs (AMD EPYC).", "Together these used 41 vCPU-minutes."]}}